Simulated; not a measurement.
{"series": "Two layers of H-MoTe₂, parallel", "what_changes": "the vertical pressure", "about": "These values are gathered from the members' own records, and the series may have further members that aren't given here. A pair of members is compared in the methods that have both. The methods disagree on it if two put it in opposite orders, each by more than any stated margin, and it's otherwise too close to tell if one is within that margin. Signs are counted likewise. A percentage is null where the mean size is within the margin. Agreement between methods doesn't show that they're right.", "quantities": [{"quantity": "the size of the change in the potential's step between the two hollow stackings, in mV", "methods_and_checks": ["Plane-wave PAW DFT in VASP, for free-standing layers with static nuclei, each in its method's own structure. Any values in HSE06 or the RPA are instead single points on the r²SCAN+rVV10 structures. Each layer's type of structure is assumed, and it may never have been made in that form. r²SCAN+rVV10's steps are 10% off measured ones in bilayers and 20% in thicker stacks, for BN and dichalcogenides. It puts MoS₂'s above those of WS₂, MoSe₂ and WSe₂, where the one study of all four puts it lowest. Barriers, binding energies and gaps weren't checked against measurements, and the one wall's width that was is 51% too large. "], "members": [{"member": "0 GPa", "r²SCAN+rVV10": 103.3, "LDA": 139.0, "HSE06-D3(BJ)": 102.2}, {"member": "0.5 GPa", "r²SCAN+rVV10": 120.5, "LDA": 155.9, "HSE06-D3(BJ)": 120.3}, {"member": "1 GPa", "r²SCAN+rVV10": 135.1, "LDA": 169.6, "HSE06-D3(BJ)": 135.9}, {"member": "2 GPa", "r²SCAN+rVV10": 161.5, "LDA": 193.5, "HSE06-D3(BJ)": 164.1}, {"member": "4 GPa", "r²SCAN+rVV10": 205.3, "LDA": 228.8, "HSE06-D3(BJ)": 211.7}, {"member": "8 GPa", "r²SCAN+rVV10": 268.0, "LDA": 275.9, "HSE06-D3(BJ)": 281.0}], "agreement": {"all methods": {"on_each_member's_sign": {"agree": 6, "disagree": 0}, "on_each_pair's_order": {"agree": 15, "disagree": 0}}, "LDA against r²SCAN+rVV10": {"on_each_member's_sign": {"agree": 6, "disagree": 0}, "on_each_pair's_order": {"agree": 15, "disagree": 0}, "mean_difference": 28.2, "mean_absolute_difference_as_percent_of_the_mean_size": 17.0, "mean_absolute_difference_in_changes_between_members_as_percent_of_their_mean_size": 16.0}, "HSE06-D3(BJ) against r²SCAN+rVV10": {"on_each_member's_sign": {"agree": 6, "disagree": 0}, "on_each_pair's_order": {"agree": 15, "disagree": 0}, "mean_difference": 3.58, "mean_absolute_difference_as_percent_of_the_mean_size": 2.4, "mean_absolute_difference_in_changes_between_members_as_percent_of_their_mean_size": 8.3}}}, {"quantity": "the barrier to sliding out of the lower hollow, in meV per cell"}, {"quantity": "the spacing in the lower hollow, in Å", "methods_and_checks": ["Plane-wave PAW DFT in VASP, for free-standing layers with static nuclei, each in its method's own structure. Any values in HSE06 or the RPA are instead single points on the r²SCAN+rVV10 structures. Each layer's type of structure is assumed, and it may never have been made in that form. r²SCAN+rVV10's steps are 10% off measured ones in bilayers and 20% in thicker stacks, for BN and dichalcogenides. It puts MoS₂'s above those of WS₂, MoSe₂ and WSe₂, where the one study of all four puts it lowest. Barriers, binding energies and gaps weren't checked against measurements, and the one wall's width that was is 51% too large. "], "members": [{"member": "0 GPa", "r²SCAN+rVV10": 3.572, "LDA": 3.329}, {"member": "0.5 GPa", "r²SCAN+rVV10": 3.486, "LDA": 3.257}, {"member": "1 GPa", "r²SCAN+rVV10": 3.415, "LDA": 3.2}, {"member": "2 GPa", "r²SCAN+rVV10": 3.302, "LDA": 3.107}, {"member": "4 GPa", "r²SCAN+rVV10": 3.136, "LDA": 2.975}, {"member": "8 GPa", "r²SCAN+rVV10": 2.917, "LDA": 2.802}], "agreement": {"margin": 0.005, "all methods": {"on_each_member's_sign": {"agree": 6, "disagree": 0}, "on_each_pair's_order": {"agree": 15, "disagree": 0}}, "LDA against r²SCAN+rVV10": {"on_each_member's_sign": {"agree": 6, "disagree": 0}, "on_each_pair's_order": {"agree": 15, "disagree": 0}, "mean_difference": -0.193, "mean_absolute_difference_as_percent_of_the_mean_size": 5.8, "mean_absolute_difference_in_changes_between_members_as_percent_of_their_mean_size": 19.5}}}, {"quantity": "the gap in the hollow that is lower in r²SCAN+rVV10, in eV", "methods_and_checks": ["Plane-wave PAW DFT in VASP, for free-standing layers with static nuclei, each in its method's own structure. Any values in HSE06 or the RPA are instead single points on the r²SCAN+rVV10 structures. Each layer's type of structure is assumed, and it may never have been made in that form. r²SCAN+rVV10's steps are 10% off measured ones in bilayers and 20% in thicker stacks, for BN and dichalcogenides. It puts MoS₂'s above those of WS₂, MoSe₂ and WSe₂, where the one study of all four puts it lowest. Barriers, binding energies and gaps weren't checked against measurements, and the one wall's width that was is 51% too large. "], "members": [{"member": "0 GPa", "r²SCAN+rVV10": 1.134, "LDA": 0.966, "HSE06": 1.467}, {"member": "0.5 GPa", "r²SCAN+rVV10": 1.101, "LDA": 0.893, "HSE06": 1.454}, {"member": "1 GPa", "r²SCAN+rVV10": 1.034, "LDA": 0.828, "HSE06": 1.383}, {"member": "2 GPa", "r²SCAN+rVV10": 0.91, "LDA": 0.709, "HSE06": 1.248}, {"member": "4 GPa", "r²SCAN+rVV10": 0.679, "LDA": 0.51, "HSE06": 0.996}, {"member": "8 GPa", "r²SCAN+rVV10": 0.274, "LDA": 0.193, "HSE06": 0.554}]}, {"quantity": "a lone shear wall's width in the continuum model, in nm", "methods_and_checks": ["Plane-wave PAW DFT in VASP, for free-standing layers with static nuclei, each in its method's own structure. Any values in HSE06 or the RPA are instead single points on the r²SCAN+rVV10 structures. Each layer's type of structure is assumed, and it may never have been made in that form. r²SCAN+rVV10's steps are 10% off measured ones in bilayers and 20% in thicker stacks, for BN and dichalcogenides. It puts MoS₂'s above those of WS₂, MoSe₂ and WSe₂, where the one study of all four puts it lowest. Barriers, binding energies and gaps weren't checked against measurements, and the one wall's width that was is 51% too large. "], "members": [{"member": "0 GPa", "r²SCAN+rVV10": 3.66, "LDA": 3.06}, {"member": "0.5 GPa", "r²SCAN+rVV10": 3.29, "LDA": 2.77}, {"member": "1 GPa", "r²SCAN+rVV10": 3.01, "LDA": 2.56}, {"member": "2 GPa", "r²SCAN+rVV10": 2.63, "LDA": 2.26}, {"member": "4 GPa", "r²SCAN+rVV10": 2.17, "LDA": 1.91}, {"member": "8 GPa", "r²SCAN+rVV10": 1.7, "LDA": 1.54}]}]}